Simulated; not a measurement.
{"formula": "ScZrIrAg", "space_group": "F-43m", "property": "optical response and colour of a metal", "method": {"name": "r²SCAN", "program": "dft", "known_error": "In our tests on 21 metals, its reflectance near 633 nm missed the measured one by 4 percentage points in the median, but by 19 to 28 in copper, TiN and AuAl₂, and in an earlier test by 38 in VN."}, "notes": ["The spectrum is that of independent particles, without local fields or spin–orbit coupling. The free electrons' damping isn't calculated, but taken as 0.1 eV. The transitions between bands are smeared by 0.1 eV, and their lifetimes, which would smooth peaks and dips, are left out.", "A reflectance is a flat surface's at normal incidence, and the colour is that of its mirror reflection in daylight. They and ε are means over polarisations. The film is free-standing and has that mean ε, and the sunlight is AM1.5G. The sphere is far smaller than the wavelength, and a value for a range is a mean over photon energy. The dip is the lowest clear local minimum from 390 to 750 nm, and its place is only rough.", "r²SCAN puts the filled d bands of Ag too high, so any transitions from them begin too low, in a true metal by some tenths of an eV.", "The lowest plasmon is taken as the first energy at which ε₁ rises through zero with an ε₂ under 2, or under 5 if that zero is sharp. The strongest peak of energy loss can lie far higher. Over 8 eV ε₁ often grazes zero, so the plasmon can be many eV wide, and another zero could have counted. Its energy hasn't been tested against measurement."], "values": {"unscreened_plasma_energy_of_free_electrons_eV": 3.88, "lowest_plasmon_eV": 12.86, "interband_onset_eV": null, "reflectance_percent": {"450 nm": 31, "550 nm": 43, "633 nm": 44, "650 nm": 46}, "permittivity_at_633_nm": {"ε1": -0.46, "ε2": 10}, "dip_in_reflectance": {"wavelength_nm": 440, "reflectance_percent": 31}, "interband_ε2": {"0.5 eV": 58, "0.75 eV": 51, "1 eV": 34, "1.25 eV": 25, "1.5 eV": 16, "2 eV": 10, "3 eV": 8.3, "5 eV": 10}, "plasmonic_quality_−ε1/ε2_at_633_nm": 0.04, "colour_CIELAB": {"L*": 71, "a*": -1, "b*": 12, "C*": 12}, "sunlight_absorbed_by_an_opaque_piece_percent": 45, "daylight_through_a_10_nm_film_percent": 40, "absorption_of_a_small_sphere_in_water_um2_per_um3": {"400 to 700 nm": 19, "700 to 1350 nm": 7.0}, "mean_interband_ε2_from_800_to_2500_nm": 35}, "structure": {"cell": {"a": 6.656}, "sites": [["Sc", "4a", 0, 0, 0], ["Zr", "4b", 0.5, 0.5, 0.5], ["Ir", "4c", 0.25, 0.25, 0.25], ["Ag", "4d", 0.75, 0.75, 0.75]], "relaxed_in": "r²SCAN", "starting_structure": "a calculated one from the Alexandria database"}, "ground_state": {"method": "r²SCAN", "program": "dft", "energy_above_hull_meV_per_atom": 96, "magnetic_order": "none"}, "notes_on_the_results": {"notes": ["The mean ε₁ first rises through zero at 1.99 eV, but with an ε₂ of 11 that is too damped to count as a plasmon. The lowest zero that is sharp, or has little loss, is the plasmon at 12.86 eV.", "Up to 8 eV, the mean ε₂ of the transitions between bands has a local peak of 14 at 4.6 eV. It is already over 1 at 0.3 eV, the lowest energy that is looked at, so no onset is given. A clear window, in which it stays under 1 just above the plasmon, is looked for only where the plasmon lies under 5 eV.", "Between 0.5 and 5 eV, a small sphere of it in water absorbs with its most prominent peak at 2.40 eV, where its cross-section for each volume is 23 μm² per μm³ and ε is 0.94 + 8.7i. By 5 eV that cross-section has risen further, to 50. The sphere's plasmon needs ε₁ near −3.5 and a small ε₂."]}, "run_times": {"this_property": ["r²SCAN single point with independent-particle optics (4 atoms, 9×9×9 k-mesh, 68 bands, k·p interpolation between the k-points): 34 s on 4 vCPUs (Intel Xeon)."]}}